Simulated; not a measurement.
{"formula": "InGa3N4", "space_group": "P3m1", "property": "point defect", "of": {"defect": "Sn on In's site"}, "method": {"name": "HSE06 supercell at one k-point, with the atoms held where r²SCAN left them after a search in PBEsol, and corrected for its size", "program": "VASP 6.6.1, with our DFT code for the band gap and the permittivities, and pydefect 0.10.1 for the correction"}, "notes": ["Charges from +1 to −1 were calculated, in a supercell of 72 atoms whose images lie 9.8 Å apart. There, at one mean-value k-point, away from Γ, VASP relaxed ten defect structures with PBEsol, and then, with r²SCAN, the best at each charge that the defect held. A relaxation stops, often at its first step in the second functional, once it is predicted to gain under 4 meV more in the first or 8 meV in the second, and that gain is counted. One that runs out of steps may have up to 50 meV left. The size correction (after Kumagai and Oba) uses a static permittivity of 10.8 to 11.2 by axis.", "Only the nearest neighbours are listed, so longer bonds may be left out.", "A shallow level's depth isn't the hybrid's own, since the model takes its mass and permittivity from the study in r²SCAN."], "caution": "Some of these results are doubtful; see the notes after them.", "structure": {"cell": {"a": 3.267, "c": 10.718}, "sites": [["In", "1a", 0, 0, 0], ["Ga", "1a", 0, 0, 0.4997], ["Ga", "1b", "1/3", "2/3", 0.2605], ["Ga", "1b", "1/3", "2/3", 0.7387], ["N", "1a", 0, 0, 0.2031], ["N", "1a", 0, 0, 0.6814], ["N", "1b", "1/3", "2/3", 0.4422], ["N", "1b", "1/3", "2/3", 0.9181]], "relaxed_in": "r²SCAN", "starting_structure": "a calculated one from the Alexandria database"}, "values": {"host_band_gap_eV": 1.86, "stable_charges": [1, 0], "transition_levels": [{"charges": "+1/0", "above_valence_band_eV": 1.84, "below_conduction_band_eV": 0.02, "kind": "shallow donor"}]}, "ground_state": {"method": "r²SCAN", "program": "our DFT code", "energy_above_hull_meV_per_atom": 64, "magnetic_order": "none"}, "notes_on_the_results": {"notes": ["VASP then ran HSE06 on two of the defect's structures and on the perfect cell, with the atoms held. Those are the states that were stable in r²SCAN or might become so, and the hybrid hasn't tested any other charge. The valence-band top is the perfect cell's highest level, moved by r²SCAN's step from its k-point to the true top, and the gap of 1.9 eV is HSE06's by our DFT code.", "As the Fermi level rises through the gap, the defect's charge goes from +1 to 0. (+1/0) is shallow: no deeper state of its electron was found, and a hydrogen-like model with a calculated band mass of 0.15 free-electron masses binds it by roughly 0.017 eV. No negative state was found to be stable in the gap.", "Counting from the valence-band top, the study from r²SCAN's energies, in the same gap, has (+1/0) shallow, about 0.017 eV from the conduction-band bottom by a hydrogen-like model.", "At a charge of +1, it has 4 N at 2.02 to 2.12 Å, where In had 4 N at 2.08 to 2.18 Å.", "At a charge of −1 the extra electrons spread widely from each of the search's usual starting structures that settled in PBEsol, whose conduction band lies too low. So four distorted starting structures were relaxed again at a k-point where that band lies 0.77 eV higher. The lowest structure that kept those electrons localised gave no such state back at the usual k-point, with its atoms held. A DX centre isn't ruled out.", "The remaining notes are on the crystal's structure and ground state.", "At its size, the gap in r²SCAN is typically 20 to 40% too narrow, by our tests, and can be under half the real one."], "on_the_method": {"known_error": "Twenty donors' levels were 0.13 eV from measured ones on average, but the eight deeper than 0.1 eV were 0.3 off and the worst 1.2."}}, "run_times": {"this_property": ["Our DFT code, r²SCAN single point (8 atoms, 144 k-points): 4 s on 4 vCPUs (AMD EPYC).", "Our DFT code, HSE06 single point (8 atoms, 192 k-points): 21 s on 16 vCPUs (AMD EPYC).", "Our DFT code, r²SCAN single point with band energies (8 atoms, 225 k-points, bands at 4 k-points): 5 s on 4 vCPUs (AMD EPYC).", "Our DFT code, r²SCAN DFPT Γ-point phonons, permittivity and Born charges with their ground state (8 atoms, 225 k-points, 972-point k-mesh for the density and further k-points of its own for the field's response): 68 s on 16 vCPUs (AMD EPYC).", "pydefect, finite-size charge corrections, 11 runs: 2 to 3 s each on 4 vCPUs (AMD EPYC), summing to 27 s.", "Its runs, timed or not, include those on the perfect crystal, and the semilocal search for the defect's structures."]}}